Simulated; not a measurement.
{"material": "amorphous Y₀.₉Nb₀.₁O₁.₆ on GaN", "family": "amorphous insulators on GaN and silicon carbide", "design": {"channel": "GaN", "host": "Y", "guest": "Nb", "share": 0.1, "nitrogen": 0}, "what": "one cell of amorphous Y₀.₉Nb₀.₁O₁.₆", "formula": "Nb4Y34O61", "method": "Quenched from the melt with the learned potential PET-MAD, which also gave the vibrations, and relaxed with its cell in r²SCAN (our DFT code). The gap with vibrations is from one snapshot, so its difference from the gap at rest is noisy. A gap is at Γ. It passes over one filled level for every 20 anions, and up to as many empty ones that are spread over fewer than ten atoms. The optical permittivity is from r²SCAN in VASP.", "check_against_measurements": {"summary": "Barriers for holes were compared with 18 photoemission values from three groups, mostly of simple oxides on GaN. A change of insulator within one group's values was 0.63 eV off, against 1.03 eV for predicting no change, but among the metal oxides alone it was hardly better than predicting no change. Barriers for electrons failed the same check (1.6 eV off, no better than no change), and oxynitrides, the interface's own dipole and the other properties are unchecked.", "properties": {"barrier for holes": {"bar": "missed, with an error in a change of 0.63 eV, where 0.5 was allowed and predicting no change gives 1.03", "least_change_taken_as_resolved": "0.65 eV"}}, "failed": {"barrier for electrons": "an error in a change of 1.63 eV, against a bar of 0.50 and 1.60 for predicting no change"}}, "known_limit": "Against 12 measured cases on GaN and SiC, ten of this method's conduction edges were within about 0.8 eV, as often high as low. MgO's was about 3 eV too low, and that of an oxide of Al and Ti 1.5 eV too high. So a change in the barrier for electrons between insulators was no better than predicting none.", "caveats": ["By our own rule, a cell is partly crystallised if its cations' strongest Bragg peak is over half a perfect crystal's. Glassy ones have 0.15 to 0.4 of it, and some lie between.", "The hybrid's gaps of these glasses can miss those of real films by about 2 eV either way. Silica's is 9.9 eV against a measured 8.9 (Afanas'ev and Stesmans, 2000), and MgO's barriers on GaN are 2.3 eV for holes and 0.1 for electrons, against a measured 1.2 and 2.8 (Supardan and colleagues, 2019)."], "quench_ps": 14.1, "partly_crystallised": false, "density_g_cm3": 4.955, "optical_permittivity_zz": 3.923, "gap_ev": {"r2scan": 4.163, "hse06": 5.232, "dielectric_dependent_pbe0": 5.81, "dielectric_dependent_pbe0_with_vibrations": 5.795}, "cations": {"Nb": {"anions_around": 5.5, "median_bond_angstrom": 1.967}, "Y": {"anions_around": 6.206, "median_bond_angstrom": 2.289}}, "largest_force_left_ev_angstrom": 0.033, "structure_from_learned_potential": {"lattice_angstrom": [[11.39, 0.0, 0.0], [0.0, 11.39, 0.0], [0.0, 0.0, 11.39]], "sites_fractional": [["O", 0.1504, 0.846, 0.7135], ["Y", 0.4812, 0.9999, 0.4178], ["Y", 0.214, 0.8992, 0.8847], ["O", 0.6278, 0.7301, 0.784], ["O", 0.5735, 0.6061, 0.5566], ["O", 0.214, 0.9415, 0.4448], ["O", 0.3418, 0.3155, 0.6098], ["Y", 0.6152, 0.6054, 0.9752], ["O", 0.1526, 0.5628, 0.0544], ["O", 0.7073, 0.5475, 0.3355], ["Y", 0.4328, 0.1442, 0.7215], ["O", 0.8986, 0.5827, 0.5143], ["O", 0.9965, 0.0598, 0.6781], ["O", 0.1868, 0.4066, 0.3032], ["O", 0.7249, 0.2443, 0.9073], ["Y", 0.0698, 0.562, 0.3943], ["O", 0.6991, 0.8083, 0.3028], ["O", 0.4356, 0.5391, 0.0184], ["Y", 0.8691, 0.788, 0.4049], ["O", 0.8932, 0.2449, 0.4811], ["O", 0.3522, 0.1053, 0.2832], ["Y", 0.7576, 0.1296, 0.3814], ["O", 0.9582, 0.4352, 0.3027], ["O", 0.8902, 0.9832, 0.3704], ["Y", 0.6845, 0.9293, 0.1577], ["O", 0.1353, 0.5854, 0.8037], ["O", 0.6072, 0.0706, 0.2623], ["O", 0.686, 0.7858, 0.0192], ["Y", 0.4741, 0.3636, 0.9176], ["Y", 0.6776, 0.9302, 0.6359], ["Y", 0.9951, 0.5185, 0.9156], ["Y", 0.7535, 0.6216, 0.6605], ["O", 0.253, 0.7794, 0.0389], ["O", 0.5531, 0.299, 0.1056], ["O", 0.8555, 0.4405, 0.8067], ["O", 0.3886, 0.8352, 0.3216], ["O", 0.6311, 0.4779, 0.8395], ["Y", 0.4569, 0.7206, 0.6677], ["O", 0.796, 0.7921, 0.5786], ["O", 0.9134, 0.6472, 0.0282], ["O", 0.9063, 0.6699, 0.7792], ["Y", 0.2115, 0.2077, 0.9219], ["Nb", 0.9874, 0.2098, 0.617], ["O", 0.5279, 0.9864, 0.7457], ["Y", 0.0226, 0.0358, 0.0815], ["Y", 0.5762, 0.4217, 0.2619], ["Y", 0.8526, 0.7952, 0.9062], ["O", 0.1365, 0.5353, 0.5631], ["Y", 0.2952, 0.614, 0.9073], ["Y", 0.8553, 0.1058, 0.8577], ["O", 0.7611, 0.9462, 0.8247], ["Y", 0.5053, 0.4256, 0.5948], ["O", 0.4995, 0.9542, 0.0736], ["O", 0.0762, 0.7586, 0.4627], ["Y", 0.1875, 0.0102, 0.6222], ["Y", 0.8149, 0.4227, 0.4424], ["O", 0.2849, 0.3851, 0.8764], ["O", 0.4588, 0.5736, 0.2718], ["O", 0.6431, 0.0707, 0.5127], ["O", 0.3844, 0.787, 0.8446], ["Y", 0.0688, 0.038, 0.3604], ["Y", 0.0757, 0.7336, 0.121], ["O", 0.8183, 0.0673, 0.0775], ["Y", 0.4592, 0.1387, 0.125], ["O", 0.7101, 0.4157, 0.6082], ["Nb", 0.2425, 0.7817, 0.4078], ["O", 0.6973, 0.4803, 0.0897], ["Y", 0.3085, 0.9155, 0.1595], ["Y", 0.0551, 0.6871, 0.6537], ["Y", 0.2239, 0.4368, 0.6955], ["Nb", 0.7283, 0.3491, 0.7695], ["Y", 0.8449, 0.5504, 0.1859], ["Y", 0.552, 0.8822, 0.8956], ["O", 0.5528, 0.2951, 0.7396], ["O", 0.9426, 0.3855, 0.0824], ["O", 0.7398, 0.3025, 0.2884], ["O", 0.5347, 0.8448, 0.5261], ["Y", 0.7556, 0.2767, 0.0936], ["O", 0.117, 0.9132, 0.2191], ["O", 0.0185, 0.8731, 0.9756], ["Y", 0.3142, 0.2452, 0.4342], ["O", 0.3181, 0.7106, 0.5252], ["O", 0.2594, 0.0695, 0.7849], ["O", 0.4775, 0.3456, 0.4118], ["O", 0.1213, 0.1656, 0.505], ["Nb", 0.0665, 0.3365, 0.193], ["O", 0.0231, 0.1503, 0.9356], ["O", 0.2252, 0.0391, 0.0339], ["O", 0.413, 0.1854, 0.935], ["O", 0.0743, 0.3055, 0.7147], ["Y", 0.2983, 0.5256, 0.1827], ["O", 0.9552, 0.6833, 0.267], ["O", 0.8324, 0.2212, 0.7046], ["Y", 0.5602, 0.6975, 0.3837], ["O", 0.0307, 0.1803, 0.2313], ["O", 0.3907, 0.5468, 0.7261], ["O", 0.1918, 0.313, 0.0947], ["O", 0.3683, 0.0902, 0.5449], ["O", 0.2057, 0.6671, 0.2826]]}, "structure_after_r2scan": {"lattice_angstrom": [[10.874, 0.207, 0.311], [0.207, 11.553, -0.058], [0.311, -0.058, 11.672]], "sites_fractional": [["O", 0.1468, 0.8548, 0.7094], ["Y", 0.462, 0.9992, 0.4099], ["Y", 0.2016, 0.9003, 0.8806], ["O", 0.6132, 0.7757, 0.725], ["O", 0.5746, 0.6092, 0.5485], ["O", 0.2475, 0.9313, 0.4552], ["O", 0.3374, 0.3249, 0.6287], ["Y", 0.6039, 0.5938, 0.0406], ["O", 0.174, 0.5529, 0.0519], ["O", 0.7137, 0.531, 0.3444], ["Y", 0.4279, 0.1664, 0.7342], ["O", 0.9045, 0.5888, 0.5119], ["O", 0.0004, 0.086, 0.6994], ["O", 0.2079, 0.3927, 0.3198], ["O", 0.7041, 0.246, 0.9257], ["Y", 0.0859, 0.5613, 0.4016], ["O", 0.7033, 0.8064, 0.2907], ["O", 0.4285, 0.5221, 0.9968], ["Y", 0.8849, 0.804, 0.3856], ["O", 0.8639, 0.2268, 0.4703], ["O", 0.3071, 0.1229, 0.3051], ["Y", 0.7668, 0.1139, 0.3358], ["O", 0.9709, 0.4264, 0.3231], ["O", 0.9297, 0.9809, 0.3291], ["Y", 0.6533, 0.9285, 0.1502], ["O", 0.129, 0.6052, 0.8096], ["O", 0.5595, 0.07, 0.249], ["O", 0.6594, 0.7729, 0.0114], ["Y", 0.5143, 0.3465, 0.9486], ["Y", 0.6642, 0.9339, 0.6078], ["Y", 0.0241, 0.4956, 0.9347], ["Y", 0.7502, 0.651, 0.6433], ["O", 0.257, 0.7719, 0.0196], ["O", 0.4696, 0.3273, 0.1422], ["O", 0.8823, 0.3877, 0.8629], ["O", 0.4111, 0.8362, 0.2901], ["O", 0.6493, 0.4901, 0.8729], ["Y", 0.4379, 0.7287, 0.6446], ["O", 0.8223, 0.815, 0.5637], ["O", 0.9159, 0.6347, 0.042], ["O", 0.8856, 0.6745, 0.7725], ["Y", 0.1845, 0.1995, 0.9388], ["Nb", 0.9618, 0.214, 0.5969], ["O", 0.5563, 0.0256, 0.7478], ["Y", 0.9989, 0.0145, 0.1123], ["Y", 0.5903, 0.4001, 0.2707], ["Y", 0.8532, 0.7762, 0.9233], ["O", 0.1543, 0.5642, 0.5671], ["Y", 0.3032, 0.625, 0.8941], ["Y", 0.8471, 0.1015, 0.8421], ["O", 0.7664, 0.9394, 0.8652], ["Y", 0.5069, 0.437, 0.6121], ["O", 0.4872, 0.9724, 0.0477], ["O", 0.0895, 0.7604, 0.4529], ["Y", 0.1909, 0.02, 0.6266], ["Y", 0.8235, 0.4271, 0.4629], ["O", 0.1577, 0.3637, 0.861], ["O", 0.4999, 0.5766, 0.218], ["O", 0.6472, 0.0518, 0.4696], ["O", 0.3774, 0.8003, 0.8245], ["Y", 0.1238, 0.0412, 0.3513], ["Y", 0.0878, 0.7152, 0.1237], ["O", 0.7989, 0.0588, 0.1346], ["Y", 0.4078, 0.1519, 0.1361], ["O", 0.7291, 0.4453, 0.6404], ["Nb", 0.2521, 0.7782, 0.3781], ["O", 0.7108, 0.4491, 0.1013], ["Y", 0.3257, 0.8927, 0.1308], ["Y", 0.0469, 0.7048, 0.6511], ["Y", 0.1968, 0.4462, 0.6964], ["Nb", 0.7397, 0.3695, 0.7887], ["Y", 0.8574, 0.5331, 0.1998], ["Y", 0.5588, 0.8907, 0.8738], ["O", 0.5562, 0.3151, 0.7559], ["O", 0.9773, 0.385, 0.105], ["O", 0.7533, 0.2848, 0.2603], ["O", 0.5227, 0.8489, 0.5129], ["Y", 0.8159, 0.2675, 0.0765], ["O", 0.1524, 0.8798, 0.2376], ["O", 0.0141, 0.8633, 0.9969], ["Y", 0.3178, 0.2623, 0.4535], ["O", 0.3513, 0.6919, 0.4674], ["O", 0.25, 0.0707, 0.796], ["O", 0.4883, 0.3586, 0.4334], ["O", 0.1152, 0.1551, 0.5047], ["Nb", 0.0868, 0.3246, 0.2188], ["O", 0.9751, 0.1481, 0.9773], ["O", 0.2113, 0.0335, 0.0499], ["O", 0.3925, 0.2073, 0.9349], ["O", 0.0187, 0.3573, 0.6175], ["Y", 0.3224, 0.4935, 0.1646], ["O", 0.9671, 0.6669, 0.2723], ["O", 0.8093, 0.2238, 0.7027], ["Y", 0.5587, 0.6927, 0.3718], ["O", 0.0343, 0.1755, 0.236], ["O", 0.3795, 0.5539, 0.7215], ["O", 0.2185, 0.2991, 0.1107], ["O", 0.3712, 0.1044, 0.5571], ["O", 0.225, 0.6487, 0.2686]]}, "run_times": ["r²SCAN and HSE06 on the channel's crystal in our DFT code (4 atoms): 11 s on 16 vCPUs (Intel Xeon).", "melt, quench and vibrations of the glass with PET-MAD, 6 runs (99 atoms): 1,892 to 1,961 s each on 4 vCPUs (AMD EPYC).", "r²SCAN relaxation of the glass in our DFT code, 6 runs (99 atoms): 139 to 394 s each on 16 vCPUs (AMD EPYC).", "levels of the glass in our DFT code, once with HSE06 and twice with dielectric-dependent PBE0, 6 runs (99 atoms): 186 to 513 s each on 16 vCPUs (AMD EPYC).", "melt and quench of the insulator on the channel with PET-MAD, 10 runs (281 atoms): 784 to 1,412 s each on 16 vCPUs (AMD EPYC, Intel Xeon).", "r²SCAN relaxation of the stack in our DFT code, 10 runs (371 atoms): 398 to 1,115 s each on 16 vCPUs (AMD EPYC, Intel Xeon)."]}